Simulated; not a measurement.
{"property": "segregation of a dopant, solute or vacancy to a planar fault", "host": "Ir", "host_structure": "fcc", "fault": "intrinsic stacking fault on (1 1 1)", "guest": "Ge on a site of Ir", "series": ["Guests on sites of Ir at the intrinsic stacking fault on (1 1 1) in fcc Ir"], "definition": "A segregation energy is that of the cell with the guest at a site, less that with it at the reference, 12.2 Å from the fault's middle. A negative one means that the fault binds the guest.", "method": "r²SCAN, with plane waves and PAW, in a fixed periodic cell of 132 sites, in which the faults lie 24 Å apart and the guest 9.4 Å from its images. The learned potential PET-MAD, which knows no charge, relaxed 15 starts, with the guest or its neighbours pushed off each site. r²SCAN relaxed every atom, from each ideal site, keeping each start's symmetry. The plane waves faded out smoothly about a cutoff of 570 eV, with Gaussian smearing of 0.2 eV, and energies are taken to zero width. It was relaxed on 4×4×1 k-points, and its energy is on 7×7×2. The DFT code's search for lower electronic states ran on each final structure, on the coarser mesh, and included magnetic ones. PBEsol and RPBE repeated the main sites as single points on r²SCAN's structures, at 330 and 330 eV. The structures were scaled by 0.996 for PBEsol and 1.011 for RPBE, which brings the pure host to that functional's own volume. There is no spin–orbit coupling, and no vibration or temperature. Neighbours are listed out to 3.32 Å, or to 1.22 times the nearest one's distance if that is more.", "known_errors": "No segregation energy has been checked directly. The changes that they imply in an intrinsic fault's energy missed their check against four measured alloys of Cu and Ag, with 5 to 10% of solute: all fell, as measured, but the median error was 75% (8 mJ/m²), and the three of Cu fell too far. Wider or longer cells, or denser k-meshes, moved the energies of ten substitutional solutes in nonmagnetic elemental metals by 0.005 eV (5%) on average, and at most by 0.02. Larger cells weren't tried in compounds. A search with three times the starts and no symmetry changed one of 13 cases drawn at random, none of them an interstitial, by over 0.01 eV. That was Ni in TiN, by 0.06, which can leave its site in several directions. A metal's expansion is an estimate, corrected by the finer mesh's stress and a guessed stiffness, and can differ by 0.05 Å from its relaxed structure's.", "segregation_energy_on_the_site_nearest_the_fault's_middle_eV": {"r2SCAN": -0.268, "PBEsol": -0.26, "RPBE": -0.244}, "agreement": "The methods agree on the sign. They span 0.024, or 9% of their mean size.", "sites": [{"height_ang": -1.12, "segregation_energy_eV": {"r2SCAN": -0.268, "PBEsol": -0.26, "RPBE": -0.244}, "r2SCAN": {"without_the_guest": {"stacking": "hexagonal", "neighbours_ang": "9 Ir at 2.718, 3 Ir at 2.741", "bader_charge_e": -0.02}, "neighbours_ang": "3 Ir at 2.706, 6 Ir at 2.723, 3 Ir at 2.738", "move_off_the_site_ang": 0.04, "bader_charge_e": 0.72, "segregation_on_the_coarser_mesh_eV": -0.256}}, {"height_ang": -3.34, "segregation_energy_eV": {"r2SCAN": -0.099, "PBEsol": -0.081, "RPBE": -0.078}, "r2SCAN": {"without_the_guest": {"stacking": "cubic", "neighbours_ang": "6 Ir at 2.715, 6 Ir at 2.719", "bader_charge_e": 0.02}, "neighbours_ang": "3 Ir at 2.705, 6 Ir at 2.712, 3 Ir at 2.730", "move_off_the_site_ang": 0.01, "bader_charge_e": 0.75, "segregation_on_the_coarser_mesh_eV": -0.051}}, {"height_ang": -5.55, "segregation_energy_eV": {"r2SCAN": 0.034}, "r2SCAN": {"without_the_guest": {"stacking": "cubic", "neighbours_ang": "3 Ir at 2.713, 9 Ir at 2.720", "bader_charge_e": 0.0}, "neighbours_ang": "6 Ir at 2.716, 6 Ir at 2.724", "move_off_the_site_ang": 0.01, "bader_charge_e": 0.72, "segregation_on_the_coarser_mesh_eV": 0.077}}, {"height_ang": -10.0, "segregation_energy_eV": {"r2SCAN": -0.008}, "r2SCAN": {"without_the_guest": {"stacking": "cubic", "neighbours_ang": "12 Ir at 2.719", "bader_charge_e": 0.0}, "neighbours_ang": "6 Ir at 2.715, 6 Ir at 2.725", "move_off_the_site_ang": 0.0, "bader_charge_e": 0.72, "segregation_on_the_coarser_mesh_eV": 0.001}}, {"height_ang": -12.22, "role": "the reference", "stands_at_eV": 0.0, "r2SCAN": {"without_the_guest": {"stacking": "cubic", "neighbours_ang": "12 Ir at 2.719", "bader_charge_e": 0.0}, "neighbours_ang": "6 Ir at 2.715, 6 Ir at 2.725", "move_off_the_site_ang": 0.0, "bader_charge_e": 0.72}}], "change_in_the_fault's_energy_for_each_percent_of_those_sites_mJ_per_m2": {"about": "It's an estimate for dilute guests spread at random, with no segregation. One part sums the energies on the 6 atomic planes of Ir nearest the fault, and is uncertain by about 1.2, from the reference alone. The other is from the clean fault's energies in the DFT code under biaxial strains of ±2%, as each per cent changes the lattice by +0.006%, taken as alike along all axes.", "r2SCAN": -16.8, "its_parts": {"from_the_sites": -16.7, "from_the_lattice": -0.1}}, "relaxation_volume_at_the_reference_from_the_cell's_pressure_r2SCAN_ang3": 0.2, "clean_fault_r2SCAN": {"energy_mJ_per_m2": 437, "expansion_along_the_normal_ang": 0.01, "volume_for_each_site_ang3": 14.22}, "perfect_crystal_r2SCAN": {"space_group": "Fm-3m (225)", "unstrained_cell_to_which_the_indices_refer": {"a_ang": 3.845, "b_ang": 3.845, "c_ang": 3.845, "alpha": 90.0, "beta": 90.0, "gamma": 90.0}, "bulk_modulus_at_fixed_shape_and_sites_GPa": 377}, "structures_r2SCAN": {"about": "The atoms are those nearest the guest, in Å from it, with z along the fault's normal.", "cell_ang": [[8.157, -4.709, 0.0], [0.0, 9.419, 0.0], [0.0, 0.0, 24.431]], "at_a_height_of_-1.12_ang": ["Ge 0.000 0.000 0.000", "Ir 1.372 0.792 2.193", "Ir 0.000 -1.584 2.193", "Ir -1.372 0.792 2.193", "Ir 1.354 2.363 -0.036", "Ir 2.723 -0.009 -0.036", "Ir -1.369 -2.354 -0.036", "Ir 1.369 -2.354 -0.036", "Ir -2.723 -0.009 -0.036", "Ir -1.354 2.363 -0.036", "Ir 1.359 0.784 -2.244", "Ir 0.000 -1.569 -2.244", "Ir -1.359 0.784 -2.244", "Ir -2.716 -1.568 2.211", "Ir 2.716 -1.568 2.211", "Ir 0.000 3.136 2.211", "Ir -2.712 -1.566 -2.247", "Ir 2.712 -1.566 -2.247", "Ir 0.000 3.131 -2.247", "Ir 0.000 0.000 4.411", "Ir 2.718 3.139 2.213", "Ir 4.077 0.784 2.213", "Ir -1.359 -3.923 2.213", "Ir 1.359 -3.923 2.213", "Ir -4.077 0.784 2.213", "Ir -2.718 3.139 2.213", "Ir 4.075 2.353 -0.034", "Ir 0.000 -4.706 -0.034", "Ir -4.075 2.353 -0.034", "Ir 2.722 3.137 -2.250"], "at_the_reference": ["Ge 0.000 0.000 0.000", "Ir 1.358 2.351 0.000", "Ir 2.715 0.000 0.000", "Ir -1.358 -2.351 0.000", "Ir 1.358 -2.351 0.000", "Ir -2.715 0.000 0.000", "Ir -1.358 2.351 0.000", "Ir 1.360 0.785 -2.226", "Ir -1.360 -0.785 2.226", "Ir 1.360 -0.785 2.226", "Ir 0.000 -1.571 -2.226", "Ir 0.000 1.571 2.226", "Ir -1.360 0.785 -2.226", "Ir 2.715 1.567 2.216", "Ir -2.715 -1.567 -2.216", "Ir 0.000 -3.135 2.216", "Ir 2.715 -1.567 -2.216", "Ir -2.715 1.567 2.216", "Ir 0.000 3.135 -2.216", "Ir 4.078 2.355 0.000", "Ir 0.000 4.709 0.000", "Ir 4.078 -2.355 0.000", "Ir 1.359 0.784 4.442", "Ir -1.359 -0.784 -4.442", "Ir 0.000 -1.569 4.442", "Ir 1.359 -0.784 -4.442", "Ir 2.723 -3.139 2.220", "Ir 1.356 -3.928 -2.220", "Ir -1.356 3.928 2.220", "Ir -2.723 3.139 -2.220"]}, "run_times": ["r²SCAN relaxation of the perfect crystal, in the DFT code (1 atoms): 14 s on 8 vCPUs (AMD EPYC).", "r²SCAN relaxation of a fault, with single points of it and of the perfect crystal, in the DFT code, in which at least one calculation stopped for want of memory (11 atoms): 489 s on 16 vCPUs (AMD EPYC).", "a search of a guest's sites and forms on the learned potential PET-MAD (132 atoms): 72 s on 16 vCPUs (AMD EPYC).", "r²SCAN runs of the wide cell without a guest, in the DFT code, 2 runs (132 atoms): 140 to 470 s each on 16 vCPUs (AMD EPYC, Intel Xeon).", "r²SCAN relaxation and single point of a guest at one site, in the DFT code, 5 runs (132 atoms): 1,596 to 5,054 s each on 16 vCPUs (AMD EPYC, Intel Xeon).", "PBEsol search for the perfect crystal's volume, in the DFT code (1 atoms): 5 s on 8 vCPUs (AMD EPYC).", "PBEsol single points on r²SCAN's structures, in the DFT code, 3 runs (132 atoms): 363 to 977 s each on 16 vCPUs (AMD EPYC).", "RPBE search for the perfect crystal's volume, in the DFT code (1 atoms): 4 s on 8 vCPUs (AMD EPYC).", "RPBE single points on r²SCAN's structures, in the DFT code, 3 runs (132 atoms): 389 to 956 s each on 16 vCPUs (AMD EPYC, Intel Xeon)."]}